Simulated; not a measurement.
{"formula": "Ca2BiInO6", "space_group": "P2_1/c", "property": "large polarons", "method": {"name": "r²SCAN, by Fröhlich's model and Feynman's solution of it, from the band masses, the Born charges and the vibrations at Γ", "program": "dft", "known_error": "In our tests on six simple semiconductors and halides, the electrons' coupling lay within 20% of the value that follows from measurements in five (listed by Devreese, arXiv:cond-mat/0004497) and was half of it in CuCl (whose measured phonon we took from memory), and holes, edges of d or f bands and compounds of Pb, Bi or Po weren't tested."}, "notes": ["Spin–orbit coupling is left out. Where an edge is made of the levels of Bi or In, other than s levels, it can change that carrier's mass severalfold, and the other values change with the mass.", "Masses are in electron masses, at the polar phonons' energy from each band edge, and α is the Fröhlich coupling. The model leaves out short-range forces, which can trap a carrier whatever its α.", "Here k is in the reciprocal vectors of the cell that is given.", "The remaining notes are on the crystal's structure and ground state.", "The gap of an oxide of Zn, Cd, In or tetravalent Sn in r²SCAN is often half the real one."], "values": {"electron_frohlich_coupling": 2.05, "electron_polaron_binding_meV": 106, "electron_polaron_mass_m_e": 0.75, "hole_frohlich_coupling": null, "hole_polaron_binding_meV": null, "hole_polaron_mass_m_e": null, "mean_longitudinal_polar_phonon_meV": 50}, "structure": {"cell": {"a": 5.609, "b": 5.832, "c": 9.799, "beta": 124.58}, "sites": [["Ca", "4e", 0.2692, 0.0585, 0.752], ["Bi", "2a", 0, 0, 0], ["In", "2d", 0.5, 0, 0.5], ["O", "4e", 0.1275, 0.0522, 0.246], ["O", "4e", 0.2544, 0.7022, 0.0651], ["O", "4e", 0.3628, 0.1935, 0.0591]], "relaxed_in": "r²SCAN", "starting_structure": "a calculated one from the Alexandria database"}, "ground_state": {"method": "r²SCAN", "program": "dft", "energy_above_hull_meV_per_atom": 0, "magnetic_order": "none"}, "notes_on_the_results": {"notes": ["ε∞ is 4.65 and ε₀ is 22.7, and 1/ε∞ − 1/ε₀, as a mean over directions, is 0.168. The longitudinal polar modes that screen most lie between 21 and 81 meV. One mean stands for them only roughly.", "Electrons, at Γ: the conductivity mass is 0.51, and α uses ⟨√m⟩² = 0.51. Summed over the polar modes, α is 2.05, and with a mean phonon of 50 meV the length √(ħ/2mω) is 12.2 Å. The polaron is bound by 106 meV, and its mass is 0.75.", "Holes, at the zone-boundary point k = (0.5, 0.5, −0.5): the conductivity mass is 2.1, and α uses ⟨√m⟩² = 3.1, over 2 bands. Summed over the polar modes, α is 4.95, and with a mean phonon of 51 meV the length √(ħ/2mω) is 4.9 Å. The polaron is bound by 271 meV, and its mass is 11. With the band's anisotropy, the coupling is taken to add to the polaron's mass as α = 5.54 would in a round band. The bands' mixing, which is left out, would make the polaron heavier. By direction and band, the masses run from about 1.2 to 12 or more, so one mass stands for them only roughly. The polaron's mass is unsure, since at so strong a coupling it rises steeply with any error in α, and the carrier may trap itself. None of these numbers for the holes counts as a value, since in r²SCAN another valley at Γ, or a flat stretch of the band, lies within 0.05 eV of their edge, and the model leaves that out."]}, "run_times": {"this_property": ["r²SCAN DFPT Γ-point phonons, permittivity and Born charges with their ground state (20 atoms, 60 k-points, further k-points of its own for the field's response): 2.0 min on 16 vCPUs (AMD EPYC).", "r²SCAN single point with band energies, 2 runs (20 atoms, 36 k-points, bands at 105 k-points): 16 s each on 16 vCPUs (AMD EPYC).", "r²SCAN single point with band energies, 2 runs (20 atoms, 36 k-points, bands at 5 k-points): 10 to 12 s each on 4 vCPUs (AMD EPYC).", "Together these used 43 vCPU-minutes."]}}